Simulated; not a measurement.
{"formula": "RbUO2(NO3)3", "space_group": "R-3c", "property": "lattice thermal conductivity", "of": {"temperature_K": 300}, "method": {"name": "the phonons' Boltzmann equation with three-phonon, four-phonon and isotope scattering, and wave-like tunnelling between branches, on forces from r²SCAN", "program": "The DFT code, phono3py 4.13 and FourPhonon 1.3, with our own scripts for the force constants", "known_error": "In our tests near 300 K, some in PBEsol, crystals that were too anharmonic for this method or had imaginary modes came out at 0.3 to 4 times the measured value."}, "notes": ["An element's sites are numbered in the order in which the structure lists them.", "Wavevectors q are in the reciprocal axes of the conventional cell.", "The vibrations are calculated without spin–orbit coupling, which can shift them with such heavy atoms.", "The remaining notes are on the crystal's structure and ground state.", "Where empty 5f levels set the gap, that in r²SCAN can be far narrower than a hybrid functional's, and we haven't tested it against measurement.", "With spin–orbit coupling a gap in r²SCAN is usually too narrow, so it needn't be nearer the real one than the gap without."], "caution": "Some of these results are doubtful; see the notes after them.", "values": {"conductivity_W_per_m_K": null}, "structure": {"cell": {"a": 9.425, "c": 18.851}, "sites": [["Rb", "6b", 0, 0, 0], ["U", "6a", 0, 0, 0.25], ["N", "18e", 0.3096, 0, 0.25], ["O", "12c", 0, 0, 0.1563], ["O", "18e", 0.4381, 0, 0.25], ["O", "36f", 0.0302, 0.4951, 0.911]], "relaxed_in": "r²SCAN", "starting_structure": "a measured one from the Crystallography Open Database"}, "ground_state": {"method": "r²SCAN", "program": "dft", "energy_above_hull_meV_per_atom": 0, "magnetic_order": "none"}, "notes_on_the_results": {"notes": ["The conductivity isn't settled, since the calculation gives its phonons a mean width of 31.8% of their frequencies, counting none as over 100%, which is too wide for the method, whose limit is 8%. That width may be the method's error, since the crystal has stiff bonds, with phonons up to 1577 cm⁻¹, and where such bonds swing, as in a molecular ion, this method can overstate four-phonon scattering. Without four-phonon scattering, whose calculated rates are unsure once they are so high, the mean width would be 7.0%. The fitted force constants give no imaginary phonon.", "The solution itself came to 0.57 W/(m K), as a mean over directions. That and the figures below may be far off, and count as no values. In our tests, crystals that were too anharmonic mostly came out at 0.4 to 0.9 times their measured conductivities, but CuI at 4 times. The force constants were fitted to the forces in 46 randomly displaced supercells, with Born charges found by perturbation theory with r²SCAN.", "By direction, the solution came to 0.70 W/(m K) in the plane of a and b, and 0.32 along c.", "The heat capacity is 1.79 MJ/(m³ K). In displacements as large as classical thermal motion's, the cubic forces are 15% of the harmonic ones. The strongest bonds set that figure, which says little of a loosely held atom. Over all the modes, most of which carry little heat, the phonons' widths are on average 31.8% of their frequencies, and would be 7.0% without four-phonon scattering. Four-phonon collisions make 49% of the scattering of those that carry the heat.", "Half of the heat is carried by phonons below 21 cm⁻¹, and nine tenths below 175, in a spectrum that reaches 1577 and whose widest gap runs from 275 to 712. Half is carried by free paths of over 1.8 nm, in modes that hold 1.0% of the heat capacity. Half is carried by phonons that are faster than 1.0 km/s, and half by those that live longer than 1.6 ps. These medians follow whichever modes still carry the heat, so more scattering can raise them. Those figures are of the mean over directions. In the worst one, half of the heat is carried by modes that hold 0.56% of the heat capacity, and the carriers' velocities have a median component that way of 1.0 km/s, and their lifetimes a median of 1.7 ps. In the best, those are 0.78%, 0.58 km/s and 1.4 ps.", "By frequency, in steps of 50 cm⁻¹ from zero, the shares of the heat are 81, 7, 1, 0, 2 and 5%, with 4% above 300. By branch, counted from the lowest at each wavevector, the first 6 carry 20, 23, 23, 2, 4 and 4%, and the other 90 together 24%.", "These are the 8 modes with the largest shares of the heat on this mesh of 225 wavevectors, each with its number of equivalent wavevectors, its frequency, speed and lifetime, and their joint share: branch 3 at q = (0, 0, 1/3), ×2, 17 cm⁻¹, 2.8 km/s, 6.6 ps, 7.1%; branch 3 at q = (0, 1/5, 1/3), ×6, 22 cm⁻¹, 2.3 km/s, 2.4 ps, 5.6%; branch 2 at q = (1/5, 0, 0), ×6, 8 cm⁻¹, 1.0 km/s, 6.5 ps, 4.0%; branch 3 at q = (1/5, 0, 0), ×6, 16 cm⁻¹, 1.7 km/s, 1.9 ps, 3.0%; branch 3 at q = (1/5, 0, 1/3), ×6, 22 cm⁻¹, 2.2 km/s, 1.1 ps, 2.5%; branch 2 at q = (0, 0, 1/3), ×2, 7 cm⁻¹, 1.1 km/s, 14 ps, 2.3%; branch 1 at q = (0, 0, 1/3), ×2, 7 cm⁻¹, 1.1 km/s, 14 ps, 2.3%; branch 2 at q = (0, 1/5, 1/3), ×6, 13 cm⁻¹, 1.2 km/s, 3.1 ps, 2.3%. The modes nearest Γ also stand for the longer waves that the mesh misses, so their shares, and those of the lowest frequencies, depend on the mesh. The four-phonon rates are sampled at random, so the lifetime and share of a mode that is scattered mostly that way can be far off.", "It would be 18% higher without four-phonon scattering, the same with one isotope of each element, and the same by relaxation times. Tunnelling between modes gives 86% of it, or 0.49 W/(m K), which is left out of the shares of the heat above. In grains of 100 nm, whose walls scatter every phonon, it is 0.57 W/(m K), or 100% as much. That includes 0.49 W/(m K) of tunnelling, which was calculated again with the walls' scattering added to the modes' widths. Of the heat in those grains, tunnelling aside, half is carried below 22 cm⁻¹ and nine tenths below 210, and the lowest three branches carry 64%. With tunnelling, the conductivity within such a grain is 0.70 W/(m K) along a, 0.70 along b and 0.31 along c. Tunnelling isn't calculated again for the mean values without four-phonon scattering and with one isotope of each element, but is held at 0.49 W/(m K).", "By the fitted force constants, the lowest optical mode at Γ is 33 cm⁻¹, moving the atoms mostly perpendicular to c, with 54% of its kinetic energy on U and 38% on O (19% on O3 and 12% on O2); and the lowest mode of the waves that double the cell, at q = (0, 1/2, 1), is 18 cm⁻¹, moving the atoms mostly perpendicular to c, with 38% of its kinetic energy on U, 37% on O (20% on O3 and 11% on O2) and 16% on Rb. Under 40 cm⁻¹ the fit can be off by tens of cm⁻¹, and can hide a weak instability. A mode can be low because its atoms are heavy, so these shares needn't show which atom is held most loosely.", "At 300 K its phonons are strongly damped. Heat then also shifts their frequencies, which is left out, and can change the value by a third or more. The widths and the four-phonon share may be too high, and the conductivity too low, since the crystal has stiff bonds, with phonons up to 1577 cm⁻¹, and where such bonds swing, as in a molecular ion, this method can overstate four-phonon scattering.", "In its harmonic spectrum, by frozen waves, a mode at Γ or on the zone's boundary is too soft, beside the calculation's noise, to be sure of its frequency or that it's real."]}, "run_times": {"this_property": ["Drawing of randomly displaced supercells: 3 s on 4 vCPUs (AMD EPYC).", "r²SCAN single point, 50 runs: from 27 s (96 atoms, 2 k-points) to 3.1 min (160 atoms, 4 k-points) on 16 vCPUs, summing to 63 min.", "r²SCAN DFPT permittivity and Born charges with their ground state (32 atoms, 3×3×3 k-mesh): 87 s on 16 vCPUs (AMD EPYC).", "phono3py and FourPhonon, phonon Boltzmann transport with three-phonon scattering and randomly sampled four-phonon processes, after a fit of force constants to given forces (32 atoms, 225 three-phonon q-points): 5.4 min on 16 vCPUs (AMD EPYC).", "Together these used 19 vCPU-hours."]}}